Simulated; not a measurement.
{"formula": "AsOF", "space_group": "Cc", "property": "Seebeck coefficient against doping and temperature", "of": {"carriers": "electrons"}, "method": {"name": "Boltzmann equation at a constant relaxation time, on r²SCAN's bands with spin–orbit coupling and without rVV10", "program": "The DFT code and BoltzTraP2 26.3.1", "known_error": "In our only tests with gaps over 1 eV in r²SCAN, on three oxides and TiCoSb, whose gaps reach 2.2 eV, it fell short of all 14 measured coefficients, typically by a third."}, "notes": ["BoltzTraP2 interpolated the bands from 617 k-points that symmetry leaves distinct, and misses further points near the edges by about 1 meV.", "Each mass is that of one parabolic band with as many electrons and the same conductivity or Seebeck coefficient.", "The values without an axis are for grains of all orientations side by side. In so low a symmetry the axes are the conductivity's principal ones, which are found anew at each doping and temperature.", "While one sign of carrier conducts, the coefficient depends on how the relaxation time changes with energy, and not on its length. The second set of values has scattering in proportion to the density of states, which in doped crystals missed measurements by more, nearly always falling short, and sometimes had the wrong sign.", "Doping only moves the Fermi level in the static crystal's bands, which is crude at 10²¹ per cm³. Phonon drag and polarons are left out, and whether the crystal can be so doped or so heated isn't calculated.", "The remaining notes are on the crystal's structure and ground state.", "The gap in r²SCAN+rVV10 is typically 20 to 30% too narrow, by our tests."], "caution": "The crystal's structure or ground state is in some doubt; see the notes after the results.", "values": {"net_doping_per_cm3": [1e+18, 1e+19, 1e+20, 1e+21], "seebeck_coefficient_microvolt_per_K": {"300 K": [-539, -344, -179, -89], "600 K": [-687, -489, -300, -142], "900 K": [-753, -555, -359, -177]}, "seebeck_coefficient_with_scattering_by_density_of_states_microvolt_per_K": {"300 K": [-455, -260, -88, -30], "600 K": [-570, -372, -186, -76], "900 K": [-652, -454, -263, -117]}, "seebeck_coefficient_by_axis_microvolt_per_K": {"best conducting": {"300 K": [-542, -348, -185, -97], "600 K": [-698, -501, -312, -151], "900 K": [-763, -565, -369, -184]}, "second": {"300 K": [-534, -339, -170, -67], "600 K": [-660, -463, -273, -113], "900 K": [-720, -522, -326, -144]}, "third": {"300 K": [-533, -339, -172, -78], "600 K": [-675, -478, -289, -138], "900 K": [-753, -556, -361, -189]}}, "conductivity_over_relaxation_time_1e18_per_ohm_m_s": {"300 K": [0.03, 0.3, 2.9, 25], "600 K": [0.026, 0.26, 2.6, 23], "900 K": [0.024, 0.24, 2.3, 22]}, "conductivity_over_relaxation_time_by_axis_1e18_per_ohm_m_s": {"best conducting": {"300 K": [0.056, 0.56, 5.5, 52], "600 K": [0.053, 0.53, 5.2, 50], "900 K": [0.049, 0.49, 4.9, 47]}, "second": {"300 K": [0.025, 0.25, 2.4, 17], "600 K": [0.019, 0.19, 1.9, 14], "900 K": [0.015, 0.15, 1.5, 12]}, "third": {"300 K": [0.009, 0.089, 0.85, 6.3], "600 K": [0.0074, 0.073, 0.71, 5.8], "900 K": [0.0063, 0.063, 0.62, 5.6]}}, "fermi_level_above_the_conduction_band_bottom_eV": {"300 K": [-0.09, -0.03, 0.05, 0.17], "600 K": [-0.26, -0.14, -0.01, 0.15], "900 K": [-0.46, -0.28, -0.09, 0.12]}, "conductivity_mass_in_electron_masses": {"300 K": [0.94, 0.94, 0.97, 1.1], "600 K": [1.1, 1.1, 1.1, 1.2], "900 K": [1.2, 1.2, 1.2, 1.3]}, "seebeck_mass_in_electron_masses": {"300 K": [1.4, 1.4, 1.7, 3.1], "600 K": [2.2, 2.2, 2.4, 2.8], "900 K": [2.5, 2.5, 2.5, 2.6]}, "highest_power_factor_over_relaxation_time_1e10_W_per_m_K2_s": {"300 K": 20, "600 K": 47, "900 K": 67}, "doping_at_that_power_factor_per_cm3": {"300 K": 1e+21, "600 K": 1e+21, "900 K": 1e+21}, "seebeck_coefficient_at_that_power_factor_microvolt_per_K": {"300 K": -89, "600 K": -142, "900 K": -177}, "with_a_coefficient_of_at_least_100_microvolt_per_K": {"highest_power_factor_over_relaxation_time_1e10_W_per_m_K2_s": {"300 K": 19}, "doping_at_that_power_factor_per_cm3": {"300 K": 7e+20}, "seebeck_coefficient_at_that_power_factor_microvolt_per_K": {"300 K": -100}}, "gap_of_these_bands_eV": 4.61}, "structure": {"cell": {"a": 4.548, "b": 9.196, "c": 4.556, "beta": 94}, "sites": [["As", "4a", 0, 0.1186, 0], ["O", "4a", 0.0351, 0.0651, 0.374], ["F", "4a", 0.1078, 0.3839, 0.4615]], "relaxed_in": "r²SCAN+rVV10", "starting_structure": "a calculated one from the Alexandria database"}, "ground_state": {"method": "r²SCAN+rVV10", "program": "dft", "energy_above_hull_meV_per_atom": 0, "magnetic_order": "none"}, "notes_on_the_results": {"notes": ["The bands have a gap of 4.61 eV, against a gap of 4.65 eV without spin–orbit coupling.", "Within 0.3 eV of their bottom, the conduction bands have minima at a point near k = (0.44, 0, 0.1) (2 valleys, in one spin–orbit branch), at a point near k = (0.45, 0.01, 0.14) (2 valleys, in one spin–orbit branch, 0.08 eV higher), at the zone-boundary point k = (0.5, 0.5, −0.5) (2 valleys, in one spin–orbit branch, 0.18 eV higher) and at a point near k = (0.49, 0.01, 0.38) (2 valleys, in one spin–orbit branch, 0.26 eV higher). Here k is in the reciprocal axes of the conventional cell. Valleys with a barrier of under 15 meV between them count as one. Where the coupling parts the spins, a valley that is named for a point may lie beside it.", "The highest power factor is sought among the dopings of 10¹⁷ to 10²¹ per cm³ that give the coefficient the carriers' own sign, and leave the Fermi level within 0.5 eV of the gap. At 300, 600 and 900 K it is still rising at one of those limits. At 300 K its coefficient is under 100 μV/K in size, so the carriers' own conduction of heat would leave a poor thermoelectric.", "The remaining notes are on the crystal's structure and ground state.", "Learned potentials relaxed some other structures of this formula and put them higher, and DFT didn't calculate them, so one may still be lower."]}, "run_times": {"this_property": ["r²SCAN single point, 2 runs (6 atoms): 6 s (90 k-points) and 16 s (384 k-points) on 4 vCPUs (AMD EPYC).", "r²SCAN single point with band energies, 3 runs (6 atoms, 90 k-points): from 7 s (bands at 57 k-points) to 14 s (bands at 190 k-points) on 4 vCPUs (AMD EPYC), summing to 29 s.", "r²SCAN+SOC single point with band energies, 3 runs (6 atoms, 90 k-points): from 11 s (bands at 231 k-points) to 29 s (bands at 294 k-points) on 16 vCPUs, summing to 52 s.", "BoltzTraP2, band interpolation and Boltzmann transport (6 atoms, 10 bands, 617 irreducible k-points): 10 s on 4 vCPUs (AMD EPYC).", "BoltzTraP2, band interpolation and search for valleys (6 atoms, 10 bands, 617 irreducible k-points): 7 s on 4 vCPUs (AMD EPYC).", "Together these used 18 vCPU-minutes."]}}